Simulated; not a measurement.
{"formula": "Ni15Ti4O24", "space_group": "P-3m1", "property": "band gap and magnetic moments under pressure", "method": {"name": "r²SCAN+U (U = 2.4 eV on Ni and 1.4 eV on Ti), from cells of slightly less and more volume with the shape and atoms relaxed, at 0 K", "program": "dft", "known_error": "In our tests of r²SCAN on nine mostly stiff crystals without moments, the gap's dE/d ln V was on average 1.0 eV from the measured one and its dE/dP 7 meV per GPa, though a soft crystal's error per GPa can be many times that, and those tests say nothing of a magnet's slopes."}, "notes": ["The remaining notes are on the crystal's structure and ground state.", "In our tests on oxides of divalent Mn or Ni, the gap in r²SCAN with a U was mostly too narrow, by up to 1.8 eV.", "r²SCAN+U can choose the wrong magnetic order, or give one to a crystal that really has none."], "structure": {"cell": {"a": 5.904, "c": 14.375}, "sites": [["Ni", "1a", 0, 0, 0], ["Ni", "2d", "1/3", "2/3", 0.3324], ["Ni", "3e", 0.5, 0, 0], ["Ni", "3f", 0.5, 0, 0.5], ["Ni", "6i", 0.1648, 0.8352, 0.1665], ["Ti", "2c", 0, 0, 0.3759], ["Ti", "2d", "1/3", "2/3", 0.7117], ["O", "2c", 0, 0, 0.2483], ["O", "2d", "1/3", "2/3", 0.0831], ["O", "2d", "1/3", "2/3", 0.5832], ["O", "6i", 0.1503, 0.8497, 0.9252], ["O", "6i", 0.1703, 0.8297, 0.4174], ["O", "6i", 0.4965, 0.5035, 0.247]], "relaxed_in": "r²SCAN+U (U = 2.4 eV on Ni and 1.4 eV on Ti)", "starting_structure": "a calculated one from the Materials Project"}, "values": {"gap_slope_with_pressure_meV_per_GPa": -15.7, "gap_slope_with_log_volume_eV": 3.05, "least_direct_gap_slope_with_log_volume_eV": 2.72, "log_moment_slope_with_log_volume": 0.05, "hydrostatic_bulk_modulus_GPa": 194}, "ground_state": {"method": "r²SCAN+U", "program": "dft", "energy_above_hull_meV_per_atom": 0, "band_gap_eV": 1.69, "magnetic_order": "ferrimagnetic"}, "notes_on_the_results": {"notes": ["With 2% less and more volume (steps of 0.02 in ln V), and the shape and atoms relaxed, in the same magnetic order, the pressure changes by +4.05 and −3.71 GPa, which is a bulk modulus of 194 GPa. Each 1% of volume changes a by 0.33% and c by 0.34%.", "The r²SCAN+U gap changes by −63 meV when squeezed and by +59 meV when stretched, so dE/d ln V is 3.05 eV and dE/dP is −15.7 meV per GPa.", "The least direct gap changes by −57 meV when squeezed and by +52 meV when stretched, so its dE/d ln V is 2.72 eV and its dE/dP is −14.0 meV per GPa.", "The integral of the spin density's size, which is 0.64 μB per atom, changes by −0.10% when squeezed and by +0.09% when stretched, so d ln m/d ln V is 0.05. The net moment doesn't change."]}, "run_times": {"this_property": ["r²SCAN+U relaxation in a fixed cell, 5 runs (43 atoms, 144 k-points, spin-polarised): from 43 s (1 step) to 1.7 min (4 steps) on 16 vCPUs (AMD EPYC), summing to 5.8 min.", "r²SCAN+U single point with band energies, 3 runs (43 atoms, 144 k-points, bands at 20 k-points, spin-polarised): 33 to 39 s each on 16 vCPUs (AMD EPYC), summing to 1.8 min.", "Together these used 2.0 vCPU-hours."]}}